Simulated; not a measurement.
{"formula": "Sr2IrZn7", "space_group": "P-4m2", "property": "plasma frequency and Fermi velocity", "method": {"name": "r²SCAN", "program": "The DFT code and BoltzTraP2 26.3.1", "known_error": "In our tests on 28 metals, its plasma frequencies missed the measured ones by 13% in the median and were mostly too high, most of all in the magnets Fe and FeSn, at 1.7 and 2.6 times the measured."}, "notes": ["BoltzTraP2 interpolated the bands from 693 irreducible k-points. The sums over the Fermi surface are at 300 K, without spin–orbit coupling. The plasma frequency is Drude's, unscreened. All electrons are taken to have one mean free path λ, which isn't calculated. Correlations that make electrons heavier are left out."], "structure": {"cell": {"a": 4.207, "c": 10.995}, "sites": [["Sr", "2g", 0, 0.5, 0.2449], ["Ir", "1a", 0, 0, 0], ["Zn", "1b", 0.5, 0.5, 0], ["Zn", "1c", 0.5, 0.5, 0.5], ["Zn", "1d", 0, 0, 0.5], ["Zn", "2g", 0, 0.5, 0.6325], ["Zn", "2g", 0, 0.5, 0.8724]], "relaxed_in": "r²SCAN", "starting_structure": "a calculated one from the Alexandria database"}, "values": {"plasma_frequency_eV": 4.83, "rms_fermi_velocity_1e5_m_per_s": 5.81, "resistivity_times_mean_free_path_1e-16_ohm_m2": 13.6, "lowest_plasma_frequency_eV": 2.67, "highest_plasma_frequency_eV": 5.61, "resistivity_times_mean_free_path_along_best_axis_1e-16_ohm_m2": 10.5, "resistivity_times_mean_free_path_along_worst_axis_1e-16_ohm_m2": 33.1}, "ground_state": {"method": "r²SCAN", "program": "dft", "energy_above_hull_meV_per_atom": 75, "magnetic_order": "none"}, "notes_on_the_results": {"notes": ["The plasma frequency is 5.61 eV in the ab plane and 2.67 along c, with a root mean square of 4.83. On their own k-mesh, these sums have 0.51 states per eV and atom at the Fermi level.", "The resistivity times λ is 10.5 × 10⁻¹⁶ Ω m² in the ab plane and 33.1 along c, with a harmonic mean of 13.6."]}, "run_times": {"this_property": ["r²SCAN single point with band energies (10 atoms, 256 k-points, bands at 50 k-points): 29 s on 4 vCPUs (AMD EPYC).", "r²SCAN single point with band energies, 6 runs (10 atoms, 256 k-points): from 12 s (bands at 115 k-points) to 33 s (bands at 320 k-points) on 16 vCPUs (AMD EPYC), summing to 2.4 min.", "BoltzTraP2, band interpolation and Boltzmann transport, 4 runs (10 atoms, 9 bands): from 5 s (50 irreducible k-points) to 12 s (693 irreducible k-points) on 4 vCPUs (AMD EPYC), summing to 31 s.", "Together these used 42 vCPU-minutes."]}}